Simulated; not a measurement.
{"formula": "OsBr6F2", "space_group": "P2_1/c", "property": "Bader charges", "method": {"name": "r²SCAN+rVV10, with Bader's analysis of the density", "program": "our DFT code", "known_error": "In our tests on over 100 crystals, our DFT code's and VASP's mean charges of an element differed by 0.01 e in the median, and by about 0.3 e at most, in perchlorates, where our DFT code's match a calculation with all the electrons."}, "notes": ["Sites are numbered by element in the order of the structure's list, and are given only where an element's atoms differ by 0.05 e or more.", "A Bader charge is not an oxidation state: in a salt it's usually smaller, and in an alloy it also counts how the atoms share the space.", "Our own script averages the atoms' charges, and gives any maximum of the density on a bond between two like atoms of a non-metal or metalloid to those atoms.", "The values leave out spin–orbit coupling.", "The remaining notes are on the crystal's structure and ground state.", "Without a U, the gap in r²SCAN+rVV10 of a compound with moments on an open d shell can be several times too narrow.", "With spin–orbit coupling a gap in r²SCAN+rVV10 is usually too narrow, so it needn't be nearer the real one than the gap without.", "The magnetic orders were compared without spin–orbit coupling, which is strong on Os, and can change which is lowest.", "r²SCAN+rVV10 can choose the wrong magnetic order, or give one to a crystal that really has none."], "caution": "The crystal's structure or ground state is in some doubt; see the notes after the results.", "structure": {"cell": {"a": 7.866, "b": 7.144, "c": 8.937, "beta": 107.59}, "sites": [["Os", "2a", 0, 0, 0], ["Br", "4e", 0.159, 0.1953, 0.5353], ["Br", "4e", 0.2671, 0.6925, 0.5029], ["Br", "4e", 0.4469, 0.1897, 0.7544], ["F", "4e", 0.0454, 0.5275, 0.7186]], "relaxed_in": "r²SCAN+rVV10", "starting_structure": "a calculated one from the Alexandria database"}, "values": {"mean_charges_e": {"Os": 1.62, "Br": -0.07, "F": -0.61}, "charges_of_unlike_sites_e": {"Br1": -0.07, "Br2": -0.16, "Br3": 0.03}, "mean_basin_volumes_Å3": {"Os": 14.2, "Br": 31.8, "F": 16.0}}, "ground_state": {"method": "r²SCAN+rVV10", "program": "our DFT code", "energy_above_hull_meV_per_atom": 48, "magnetic_order": "antiferromagnetic"}, "notes_on_the_results": {"notes": ["The remaining notes are on the crystal's structure and ground state.", "The ground state's band edges weren't searched for again with spin–orbit coupling, so its gap with that may be too wide."]}, "run_times": {"this_property": ["Our DFT code, r²SCAN+rVV10 single point with Bader charges (36 atoms, 48 k-points, spin-polarised): 78 s on 16 vCPUs (Intel Xeon)."]}}